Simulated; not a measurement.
{"formula": "Fe2Al13", "space_group": "P-1", "property": "magnetic moments under pressure", "method": {"name": "r²SCAN, from cells of slightly less and more volume with the shape and atoms relaxed, at 0 K", "program": "dft", "known_error": "In our tests of r²SCAN on three strongly magnetic metals, the net moment's fall with pressure was within 12% of the measured one in two of them, but three times too small in YFe₂, and in 29 crystals whose d ln m/d ln V was 1 or more, another meta-GGA found no magnetic order in half, and typically differed by a factor of two in the rest."}, "notes": ["The remaining notes are on the crystal's structure and ground state.", "r²SCAN puts the magnetic metals Cr, Fe and Co too low in energy beside many of their compounds, so one that has been made can seem unstable, most of all where that element is among its competing phases.", "r²SCAN can give a metal moments that are too large, or that the real one lacks, and can choose the wrong order."], "structure": {"cell": {"a": 4.748, "b": 6.188, "c": 8.288, "alpha": 72.24, "beta": 74.53, "gamma": 83.44}, "sites": [["Fe", "2i", 0.1377, 0.7765, 0.4666], ["Al", "1a", 0, 0, 0], ["Al", "2i", 0.0504, 0.4066, 0.7252], ["Al", "2i", 0.2028, 0.1816, 0.2287], ["Al", "2i", 0.2646, 0.6052, 0.9319], ["Al", "2i", 0.3078, 0.0064, 0.6497], ["Al", "2i", 0.4073, 0.3993, 0.4066], ["Al", "2i", 0.4744, 0.7989, 0.1433]], "relaxed_in": "r²SCAN", "starting_structure": "a calculated one from the Alexandria database"}, "values": {"log_moment_slope_with_log_volume": 1.93, "hydrostatic_bulk_modulus_GPa": 99.6}, "ground_state": {"method": "r²SCAN", "program": "dft", "energy_above_hull_meV_per_atom": 80, "magnetic_order": "antiferromagnetic"}, "notes_on_the_results": {"notes": ["With 2% less and more volume (steps of 0.02 in ln V), and the shape and atoms relaxed, in the same magnetic order, the pressure changes by +2.08 and −1.90 GPa, which is a bulk modulus of 99.6 GPa. Each 1% of volume changes a by 0.31%, b by 0.33% and c by 0.35%, and the angles too.", "The integral of the spin density's size, which is 0.36 μB per atom, changes by −3.97% when squeezed and by +3.74% when stretched, so d ln m/d ln V is 1.93."]}, "run_times": {"this_property": ["r²SCAN relaxation in a fixed cell, 9 runs (30 atoms, 240 k-points, spin-polarised): from 73 s (1 step) to 2.4 min (4 steps) on 16 vCPUs (AMD EPYC), summing to 15 min."]}}